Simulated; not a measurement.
{"formula": "Sr6As3O2", "space_group": "I4/mmm", "property": "orbital make-up of the electronic states", "method": {"name": "r²SCAN+rVV10, with Löwdin's projections of the states", "program": "our DFT code", "known_error": "In our tests on 61 crystals, our DFT code and VASP agreed within 0.05 eV on a centre and 1 point on a share nine times in ten, but another choice of orbitals often changes a share by 10 to 60% of itself, and typically moves a centre by 0.1 eV, or by 0.3 for an early metal's d and 0.7 for a metal's p."}, "notes": ["Our DFT code projects the states on free atoms' orbitals, made orthogonal by Löwdin's method, and our own script averages over energy, so counts and shares are approximate.", "A shell's centre is the mean energy of the middle 80% of its filled states, over all its element's atoms, and its marks are the means around their 10% and 90% points. Its count includes its share of the bonds, so a formally empty shell has one too.", "What a shell has below the lowest energy that is counted, as in the 2s bands of N, O and F, is left out, so its count can be short.", "Energies are from the Fermi level, and states are counted down to −12 eV, or −17 for As 4s. A shell may have gaps between its marks, so its centre is a mean and needn't be a level. Weight in a distant band can pull a mark far out, and the centre too.", "Densities of states are of both spins, and are converged to about 5%, except beside narrow peaks and in dips. Those at the Fermi level are averaged over about 0.1 eV, so beside a steep edge they take in its tail.", "The rest of the states lies in shells that aren't named, such as most elements' outer s, or in no orbital, as between the atoms. Most metals' empty p shells aren't projected on, so their neighbours' counts and shares take in part of that weight.", "The empty d shell of Sr is projected on for the shares, and not for the counts.", "The d shell of Sr is wide enough to take in part of the neighbours' states, so its weight at the Fermi level can be too high."], "values": {"filled_shells": {"As 4s": {"electrons_per_atom": 1.8, "centre_eV": -8.91, "lower_mark_eV": -9.1, "upper_mark_eV": -8.8}, "As 4p": {"electrons_per_atom": 4.8, "centre_eV": -0.71, "lower_mark_eV": -1.6, "upper_mark_eV": -0.2}, "O 2p": {"electrons_per_atom": 5.4, "centre_eV": -2.3, "lower_mark_eV": -2.8, "upper_mark_eV": -1.5}}, "states_at_the_fermi_level_per_eV_per_atom": 0.5, "mean_states_per_eV_per_atom_in_ranges_from_the_fermi_level": {"−1.5 to 0 eV": 0.96, "−0.3 to 0 eV": 0.86, "0 to 0.3 eV": 0.29, "0 to 1.5 eV": 0.061}, "shares_at_the_fermi_level_percent": {"As 4p": 78, "Sr 4d": 16, "O 2p": 3, "the rest": 3}, "states_at_the_fermi_level_per_eV_per_atom_of_its_element": {"Sr 4d": 0.15, "As 4s": 0.002, "As 4p": 1.43, "O 2p": 0.09}}, "structure": {"cell": {"a": 4.872, "c": 24.787}, "sites": [["Sr", "4e", 0, 0, 0.302], ["Sr", "8g", 0, 0.5, 0.083], ["As", "2a", 0, 0, 0], ["As", "4e", 0, 0, 0.1737], ["O", "4e", 0, 0, 0.3984]], "relaxed_in": "r²SCAN+rVV10", "starting_structure": "a calculated one from the Alexandria database"}, "ground_state": {"method": "r²SCAN+rVV10", "program": "our DFT code", "energy_above_hull_meV_per_atom": 72, "magnetic_order": "none"}, "notes_on_the_results": {"notes": ["Within 1.5 eV of the Fermi level the density of states, per eV and atom and averaged over about 0.1 eV, is highest (1.57) at −0.50 eV. It stays above half of that from −0.93 to −0.08 eV. Within 1.5 eV of the Fermi level it is lowest (0.000) at +1.30 eV."]}, "run_times": {"this_property": ["Our DFT code, r²SCAN+rVV10 single point with density of states, 2 runs (11 atoms, 8×8×8 k-mesh, 14×14×14 k-mesh for the density of states): 39 s each on 16 vCPUs (AMD EPYC).", "Of these, the runs added for the analysis of the shells (methods run: r²SCAN+rVV10) used 10 vCPU-minutes.", "Of these, the runs added for the analysis of the Fermi level (methods run: r²SCAN+rVV10) used 10 vCPU-minutes.", "A calculation may also rest on runs that weren't added for it."]}}